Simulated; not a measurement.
{"formula": "La6FeNiIn2", "space_group": "I4mm", "property": "orbital make-up of the electronic states", "method": {"name": "r²SCAN, with Löwdin's projections of the states", "program": "our DFT code", "known_error": "In our tests on 61 crystals, our DFT code and VASP agreed within 0.05 eV on a centre and 1 point on a share nine times in ten, but another choice of orbitals often changes a share by 10 to 60% of itself, and typically moves a centre by 0.1 eV, or by 0.3 for an early metal's d and 0.7 for a metal's p."}, "notes": ["Our DFT code projects the states on free atoms' orbitals, made orthogonal by Löwdin's method, and our own script averages over energy, so counts and shares are approximate.", "A shell's centre is the mean energy of the middle 80% of its filled states, over all its element's atoms, and its marks are the means around their 10% and 90% points. Its count includes its share of the bonds, so a formally empty shell has one too.", "Energies are from the Fermi level, and states are counted down to −12 eV, or −17 for La 5d, In 5s and In 5p. A shell may have gaps between its marks, so its centre is a mean and needn't be a level. Weight in a distant band can pull a mark far out, and the centre too.", "Densities of states are of both spins, and are converged to about 5%, except beside narrow peaks and in dips. Those at the Fermi level are averaged over about 0.1 eV, so beside a steep edge they take in its tail.", "The rest of the states lies in shells that aren't named, such as most elements' outer s, or in no orbital, as between the atoms. Most metals' empty p shells aren't projected on, so their neighbours' counts and shares take in part of that weight.", "The d shell of La is wide enough to take in part of the neighbours' states, so its weight in the filled states and at the Fermi level can be too high.", "The f shell of La is empty in the free atom, so its count is mixed in from other states, and its weight in the filled states and at the Fermi level depends much on the projection.", "These states are calculated without spin–orbit coupling, which would split In 5p.", "The remaining notes are on the crystal's structure and ground state.", "r²SCAN puts the magnetic metals Cr, Fe and Co too low in energy beside many of their compounds, so one that has been made can seem unstable, most of all where that element is among its competing phases."], "structure": {"cell": {"a": 7.527, "c": 10.649}, "sites": [["La", "2a", 0, 0, 0], ["La", "2a", 0, 0, 0.4847], ["La", "8c", 0.2474, 0.2474, 0.2397], ["Fe", "2a", 0, 0, 0.2186], ["Ni", "2a", 0, 0, 0.7421], ["In", "4b", 0, 0.5, 0.4876]], "relaxed_in": "r²SCAN", "starting_structure": "a calculated one from the Alexandria database"}, "values": {"filled_shells": {"La 5d": {"electrons_per_atom": 2.2, "centre_eV": -1.66, "lower_mark_eV": -3.8, "upper_mark_eV": -0.2}, "La 4f": {"electrons_per_atom": 0.2, "centre_eV": -1.38, "lower_mark_eV": -2.8, "upper_mark_eV": -0.2}, "Fe 3d": {"electrons_per_atom": 7.0, "centre_eV": -1.96, "lower_mark_eV": -2.6, "upper_mark_eV": -1.0}, "Ni 3d": {"electrons_per_atom": 8.8, "centre_eV": -2.96, "lower_mark_eV": -3.2, "upper_mark_eV": -2.2}, "In 5s": {"electrons_per_atom": 1.3, "centre_eV": -4.81, "lower_mark_eV": -5.1, "upper_mark_eV": -4.2}, "In 5p": {"electrons_per_atom": 2.4, "centre_eV": -0.79, "lower_mark_eV": -1.7, "upper_mark_eV": -0.1}}, "states_at_the_fermi_level_per_eV_per_atom": 0.96, "mean_states_per_eV_per_atom_in_ranges_from_the_fermi_level": {"−1.5 to 0 eV": 0.98, "−0.3 to 0 eV": 1.14, "0 to 0.3 eV": 0.72, "0 to 1.5 eV": 1.0}, "shares_at_the_fermi_level_percent": {"La 5d": 51, "In 5p": 26, "La 4f": 8, "Fe 3d": 4, "Ni 3d": 2, "the rest": 9}, "states_at_the_fermi_level_per_eV_per_atom_of_its_element": {"La 5d": 0.81, "La 4f": 0.13, "Fe 3d": 0.4, "Ni 3d": 0.2, "In 5s": 0.012, "In 5p": 1.27}}, "ground_state": {"method": "r²SCAN", "program": "our DFT code", "energy_above_hull_meV_per_atom": 124, "magnetic_order": "none"}, "notes_on_the_results": {"notes": ["Within 1.5 eV of the Fermi level the density of states, per eV and atom and averaged over about 0.1 eV, is highest (1.64) at +1.25 eV. Within 1.5 eV of the Fermi level it is lowest (0.65) at +0.25 eV."]}, "run_times": {"this_property": ["Our DFT code, r²SCAN single point with density of states (10 atoms, 7×7×7 k-mesh, 13×13×13 k-mesh for the density of states): 84 s on 16 vCPUs (AMD EPYC)."]}}